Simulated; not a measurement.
{"formula": "FeCu3Zn4", "space_group": "P4/mmm", "property": "magnetocrystalline anisotropy and orbital moments", "method": {"name": "r²SCAN with spin–orbit coupling, in the projected form, by second variation, summed by tetrahedra", "program": "dft", "known_error": "On 20 ferromagnetic metals in our tests, given their measured structures and orders, it had the measured easy direction for 16 and the anisotropy constant within a factor of two for 10, but another order can reverse its sign. r²SCAN has no unique form for spins that can tilt. On 60 random magnets with small cells, in the DFT code but with smearing, older PAW data and coarser k-meshes, the spin–orbit part in its multicollinear form, which we trust less, differed from the projected form's by a median of 21%, and had the other sign for 6. In the projected form, second variation came within 10% of self-consistent runs for 56 of the 58 of those that had both."}, "notes": ["The anisotropy is for 0 K, and includes the dipolar energy. We haven't tested the orbital moments against measurements.", "An element's sites are numbered as they come in the structure.", "The remaining notes are on the crystal's structure and ground state.", "r²SCAN puts the magnetic metals Cr, Fe and Co too low in energy beside many of their compounds, so one that has been made can seem unstable, most of all where that element is among its competing phases.", "r²SCAN can give a metal moments that are too large, or that the real one lacks, and can choose the wrong order."], "caution": "The crystal's structure or ground state is in some doubt; see the notes after the results.", "structure": {"cell": {"a": 2.638, "c": 14.35}, "sites": [["Fe", "1a", 0, 0, 0], ["Cu", "1b", 0, 0, 0.5], ["Cu", "2g", 0, 0, 0.2529], ["Zn", "2h", 0.5, 0.5, 0.1287], ["Zn", "2h", 0.5, 0.5, 0.3763]], "relaxed_in": "r²SCAN", "starting_structure": "a calculated one from the Alexandria database"}, "values": {"anisotropy_constant_MJ_per_m3": 0.063, "anisotropy_energy_meV_per_magnetic_atom": 0.039, "easy_axis": "c", "direction_is_clear_of_the_k_point_error": true, "orbital_moments_μB": {"spins along c": {"Fe": 0.055}, "spins along a": {"Fe": 0.06}}}, "ground_state": {"method": "r²SCAN", "program": "dft", "energy_above_hull_meV_per_atom": 31, "magnetic_order": "antiferromagnetic", "kind_of_order_is_decided_in_this_method": false}, "notes_on_the_results": {"notes": ["In the calculated order, spins are parallel out to 14.21 Å, and opposed in all of the Fe–Fe pairs at 14.35 Å and in all at 14.59 Å. The real crystal's pattern can be another.", "Spin–orbit coupling is added to the collinear state by second variation. In r²SCAN the spin moments within atomic spheres are Fe ±2.84, Zn1 ±0.04 μB.", "The easy axis is c. Spins at right angles to it, along a, cost 0.0392 meV per magnetic atom more, so K = 0.063 MJ/m³, to within about 0.004 from the k-points and how they are summed.", "In meV per magnetic atom, the energy along a less that along c is made of +0.189 from spin–orbit coupling in second variation with smearing, −0.006 from removing the smearing and −0.144 from the dipolar fields between the atoms (without a sample's shape). Half the change in each element's spin–orbit energy is Fe +0.151, Cu +0.002, Zn +0.033. That splits what two elements cause together equally between them, and would add up to the first part if second order were exact.", "Orbital moments are means over a site's atoms, projected on orthogonalised (Löwdin) atomic orbitals, in second variation, and positive where parallel to the atom's spin.", "The dipolar part is summed over the spin density of the run without spin–orbit coupling. It leaves out each atom's field on itself, taking an atom to be all the points that lie nearest to it. With touching spheres as the atoms, it would be −0.143 meV per magnetic atom, in place of −0.144.", "In its projected form, r²SCAN sees the spin density only along the direction that is being tested, so a tilt of the spins away from that direction has no exchange field.", "The finest k-mesh has 1,568 points. The directions' energies are summed on it by tetrahedra, which have no smearing but converge more slowly with the k-mesh. The density, the spin and orbital moments and the elements' shares have a Gaussian smearing of 0.1 eV. The PAW data and the cutoff, of 561 eV, are the defaults of the DFT code.", "The remaining notes are on the crystal's structure and ground state.", "The magnetic order is undecided, since the lowest states are too close to rank with confidence."]}, "run_times": {"this_property": ["r²SCAN single point (16 atoms, 196 k-points, spin-polarised): 24 s on 8 vCPUs (Intel Xeon).", "NumPy and SciPy, dipolar sum over the spin density: 7 s on 8 vCPUs (Intel Xeon).", "r²SCAN single point with force-theorem magnetic anisotropy, continued from the converged state, 2 runs (16 atoms, 196 k-points, spin-polarised): 3.9 min and 5.8 min (1,568-point k-mesh for the non-self-consistent bands) on 8 vCPUs (Intel Xeon).", "Together these used 82 vCPU-minutes."]}}